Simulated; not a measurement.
{"material": "amorphous Zr₆₇Cu₃₃", "nominal_atomic_percent": {"Cu": 33.0, "Zr": 67.0}, "how_its_cells_were_made": "The learned potential PET-MAD-S 1.6 cooled 6 melts of about 100 atoms (starting temperature 1700 to 1900 K) at 14 to 15 K/ps, with its pressure corrected to DFT's, to 45% of their starting temperature, and then to 300 K in a few ps. VASP, in r²SCAN at one k-point, without spin, then relaxed each glass's atoms and volume at 0 K. So fast a quench leaves more disorder than a real glass has, and the composition may really crystallise or unmix.", "cell": "Number 4 of 6. One cell's values scatter about the glass's.", "atoms_in_the_cell": {"Cu": 34, "Zr": 69}, "structure": {"method": "A learned potential's quench, relaxed in r²SCAN by VASP.", "cubic_cell_side_angstrom": 12.607, "positions_angstrom": {"Cu": [[7.23, 0.64, 2.66], [11.5, 5.61, 2.59], [10.56, 6.4, 5.31], [7.18, 10.53, 9.29], [3.61, 3.06, 6.26], [6.17, 11.06, 1.64], [1.49, 7.8, 8.12], [1.32, 8.06, 12.58], [0.11, 10.21, 9.04], [10.62, 2.09, 10.76], [5.79, 4.03, 5.41], [1.88, 12.02, 9.56], [4.92, 2.92, 3.31], [9.82, 4.4, 7.9], [2.11, 4.93, 2.23], [9.26, 12.51, 8.0], [4.95, 1.45, 10.1], [6.45, 6.11, 4.09], [10.69, 10.37, 11.21], [7.81, 10.85, 6.76], [9.07, 9.16, 2.69], [9.85, 3.78, 2.19], [12.41, 3.23, 9.29], [4.0, 8.29, 7.79], [11.57, 11.59, 7.04], [10.85, 3.59, 0.04], [6.12, 2.45, 1.2], [0.89, 0.37, 7.35], [10.36, 6.23, 0.41], [5.47, 8.64, 10.03], [11.51, 10.91, 2.32], [8.39, 7.69, 0.74], [0.87, 7.11, 2.28], [5.42, 6.08, 6.91]], "Zr": [[2.68, 5.64, 7.1], [0.97, 3.03, 6.83], [5.5, 3.8, 11.48], [6.39, 8.37, 2.33], [4.07, 10.1, 0.23], [7.99, 5.63, 6.18], [1.4, 0.35, 2.09], [0.67, 5.33, 4.55], [10.32, 0.87, 2.97], [9.9, 7.2, 8.09], [3.16, 5.7, 12.19], [0.4, 10.72, 4.68], [2.38, 2.53, 3.94], [12.03, 7.98, 10.27], [3.59, 0.71, 7.81], [3.05, 0.36, 11.89], [0.77, 10.75, 11.73], [12.05, 8.73, 6.67], [10.63, 5.06, 10.4], [4.42, 5.99, 9.51], [8.15, 4.89, 12.54], [3.45, 7.53, 2.2], [8.91, 6.18, 2.94], [12.49, 2.99, 2.16], [12.19, 5.62, 7.33], [6.97, 8.19, 7.96], [0.25, 5.58, 0.15], [1.2, 5.59, 9.85], [3.12, 2.87, 0.94], [11.96, 0.12, 9.66], [4.51, 0.39, 2.34], [7.97, 2.78, 6.84], [5.53, 5.1, 1.8], [11.46, 0.28, 0.31], [5.82, 7.04, 12.13], [1.42, 9.89, 1.96], [7.64, 3.19, 3.57], [8.96, 7.88, 10.77], [11.05, 8.77, 0.65], [2.69, 8.47, 10.4], [2.12, 10.42, 7.38], [8.73, 1.88, 0.51], [4.51, 11.12, 9.92], [0.67, 2.45, 11.71], [5.51, 3.52, 8.15], [10.12, 10.75, 4.84], [5.07, 10.81, 6.77], [2.09, 8.17, 5.07], [10.56, 3.64, 4.96], [3.96, 10.21, 3.6], [6.67, 0.4, 8.33], [2.88, 3.17, 9.68], [2.71, 12.5, 5.09], [8.49, 8.41, 5.29], [8.93, 12.25, 10.78], [8.64, 0.65, 5.33], [9.85, 10.05, 8.53], [5.24, 8.16, 5.21], [11.55, 8.22, 3.67], [12.33, 1.08, 4.91], [6.94, 10.87, 4.15], [7.09, 9.86, 11.93], [3.78, 5.37, 4.35], [7.56, 5.49, 9.45], [5.59, 1.15, 5.38], [8.88, 11.44, 1.22], [10.76, 1.91, 7.65], [8.11, 2.62, 10.08], [6.22, 0.19, 12.09]]}}, "density": {"method": "The volume that VASP's r²SCAN gave after the learned potential's quench.", "known_error": "Against 31 measured amorphous metals it was 3% high on average, and its root-mean-square error in a change was 9%.", "g_per_cm3": 7.01}, "resistivity": {"method": "Calculated by the Kubo–Greenwood formula, in r²SCAN without spin, by our plane-wave PAW DFT code, at 500 eV on a shifted 3×3×3 mesh. The formula's delta function is broadened to a half-width of 0.1 eV at 1/e of its height. The conductivity is averaged over the axes. The structure is VASP's relaxed one, with no thermal motion, so the temperature enters only by the Fermi function. Spin–orbit coupling, localisation beyond the cell, and a real sample's impurities, voids and surfaces are left out.", "known_error": "It narrowly missed our bar on 93 measured amorphous metals with under 40% of Mn, Fe and Co. It was about 10% low on average, and the root-mean-square error of the logarithm was 26% (32% among films), against 53% for one constant. By a split made afterwards, the 71 that are based on transition metals give 21% against 28%, with 83% of clearly different pairs in the right order, where our bar is 85%. All ten that measure over 300 µΩ cm came out at 0.4 to 0.7 of that. Only one of the 93 held nitrogen, and none was a boride or phosphide of an early transition metal.", "at_300_k_microohm_cm": 155.0, "at_other_broadenings_microohm_cm": {"0.05 eV": 164.0, "0.2 eV": 153.0, "0.4 eV": 153.0}, "notes_on_the_results": {"cautions": ["Among the checked alloys that were calculated at 100 to 200 µΩ cm, one constant did as well as this method (22%), so a small difference from another such alloy may not be real."]}}, "density_of_states": {"method": "Our sums over the same levels, in r²SCAN without spin, by our plane-wave PAW DFT code, each broadened by exp(−x²/s²) with s = 0.15 eV, and counting both spins.", "known_error": "It wasn't checked against measurements. A measured Sommerfeld coefficient is larger than the bare one, by the electrons' coupling to vibrations and spins.", "at_the_fermi_level_per_ev_and_atom": 0.94}, "run_times": ["r²SCAN ground state and Kubo–Greenwood sums in our DFT code (103 atoms): 395 s on 16 vCPUs (AMD EPYC)."]}